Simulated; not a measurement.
{"formula": "CaNi2(P2O7)2", "space_group": "P1", "property": "relaxed structure and formation energy", "method": {"name": "r²SCAN+U (U = 2.4 eV on Ni)", "program": "dft", "known_error": "On oxides and halides with a U in our tests, it missed measured formation enthalpies by 0.03 eV per atom and volumes by 1% on average. Its competing phases and elements may have used one too. Put on one zero, their energies agreed within 0.13 meV per atom in nine of ten, but about one magnetic run in fifty ended in another state."}, "notes": ["A learned potential took the relaxation's first steps, and DFT finished it. No distortion of lower symmetry was looked for, except any that an order of spins or orbitals brings, so the crystal may be unstable against one.", "The hull is built from a list of measured and predicted phases of these elements, in the same method. Most of those were relaxed by a learned potential and then loosely by DFT, which in a few left the potential's cell as it was.", "The energies of the metals with a U, and of O₂, F₂ and Cl₂, each have a shift that is fitted to measured formation enthalpies.", "A label such as Ni1 counts that element's sites, in the structure's order.", "The formation energy is relative to fcc Ca, Ni's fitted energy, black P (measured enthalpies usually start from red P or else from white P, which lies higher) and O₂'s fitted energy.", "Its gap is called direct or indirect in the zone of the magnetic cell, which is twice as large as the crystal's primitive cell and folds its bands.", "In our tests on oxides, the gap in r²SCAN with a U missed measured ones by 0.5 eV on average, and was about as often too wide as too narrow.", "r²SCAN+U can choose the wrong magnetic order, or give one to a crystal that really has none."], "caution": "Some of these results are doubtful; see the notes after them.", "structure": {"cell": {"a": 6.425, "b": 6.437, "c": 6.544, "alpha": 67.09, "beta": 84.11, "gamma": 88.51}, "sites": [["Ca", "1a", -0.0119, -0.0012, -0.0087], ["Ni", "1a", 0.452, 0.971, 0.6439], ["Ni", "1a", 0.7405, 0.5503, 0.8487], ["P", "1a", 0.2318, 0.5103, 0.9634], ["P", "1a", 0.474, 0.0913, 0.1132], ["P", "1a", 0.7164, 0.4312, 0.3804], ["P", "1a", 0.9575, 0.0028, 0.5176], ["O", "1a", 0.002, 0.8919, 0.3572], ["O", "1a", 0.0542, 0.4479, 0.8618], ["O", "1a", 0.1385, 0.0213, 0.6416], ["O", "1a", 0.1497, 0.6483, 0.097], ["O", "1a", 0.3148, 0.2811, 0.1354], ["O", "1a", 0.3778, 0.0001, 0.9594], ["O", "1a", 0.4234, 0.6307, 0.8067], ["O", "1a", 0.49, 0.93, 0.3478], ["O", "1a", 0.511, 0.3007, 0.4856], ["O", "1a", 0.681, 0.2121, 0.9964], ["O", "1a", 0.7174, 0.6003, 0.1445], ["O", "1a", 0.7603, 0.5254, 0.5518], ["O", "1a", 0.7707, 0.9002, 0.6986], ["O", "1a", 0.8928, 0.2568, 0.372]], "relaxed_in": "r²SCAN+U (U = 2.4 eV on Ni)", "before_relaxation": {"source": "a calculated one from the Alexandria database", "space_group": "P1", "cell": {"a": 6.483, "b": 6.621, "c": 6.642, "alpha": 66.82, "beta": 83.14, "gamma": 87.27}, "sites": [["Ca", "1a", 0, 0, 0], ["Ni", "1a", 0.4512, 0.9711, 0.6441], ["Ni", "1a", 0.7449, 0.5497, 0.8466], ["P", "1a", 0.2311, 0.5143, 0.9624], ["P", "1a", 0.4779, 0.1016, 0.1069], ["P", "1a", 0.7134, 0.4241, 0.388], ["P", "1a", 0.9582, 0.0005, 0.525], ["O", "1a", 0.0145, 0.8942, 0.3635], ["O", "1a", 0.0593, 0.4478, 0.8617], ["O", "1a", 0.1356, 0.0194, 0.6494], ["O", "1a", 0.1409, 0.6459, 0.0962], ["O", "1a", 0.3203, 0.2893, 0.1328], ["O", "1a", 0.38, 0.0083, 0.9624], ["O", "1a", 0.4228, 0.6342, 0.8062], ["O", "1a", 0.5, 0.9437, 0.3411], ["O", "1a", 0.5086, 0.2988, 0.4941], ["O", "1a", 0.6867, 0.2135, 0.9888], ["O", "1a", 0.7096, 0.5837, 0.1499], ["O", "1a", 0.7636, 0.5269, 0.5456], ["O", "1a", 0.7698, 0.8938, 0.7006], ["O", "1a", 0.8908, 0.249, 0.3796]]}}, "values": {"formation_energy_eV_per_atom": -2.207, "energy_above_hull_meV_per_atom": 109, "band_gap_eV": 0.4, "gap_is_direct": false, "least_direct_gap_eV": 0.42, "density_g_per_cm3": 3.38, "volume_Å3_per_atom": 11.81, "magnetic_order": "antiferromagnetic", "kind_of_order_is_decided_in_this_method": true, "net_moment_μB_per_formula_unit": 0.0, "dimensions_of_bonding": 3, "is_polar": true, "nearest_neighbours_Å": {"P–O": 1.48, "Ni–O": 1.99, "Ca–O": 2.23}, "neighbours": {"Ca": "8 O at 2.23 to 2.91 Å [1 more O at 3.25 Å]", "Ni1 and Ni2": "6 O at 1.99 to 2.15 Å [NiO₆ octahedron, angles 79 to 102°]", "P1, P2, P3 and P4": "4 O at 1.48 to 1.61 Å", "O1 and O4": "1 P at 1.48 to 1.52 Å and 1 Ca at 2.23 to 2.34 Å", "O2 and O6": "1 P at 1.51 to 1.53 Å, 1 Ni at 2.10 to 2.15 Å (P–O–Ni 131 to 140°) and 1 Ca at 2.49 to 2.71 Å", "O3 and O10": "1 P at 1.52 to 1.53 Å, 1 Ni at 2.03 to 2.04 Å (P–O–Ni 128 to 141°) and 1 Ca at 2.34 to 2.38 Å", "O5 and O14": "2 P at 1.59 to 1.61 Å (134 to 139° apart)", "O7": "1 P at 1.53 Å and 2 Ni at 2.03 and 2.11 Å", "O8, O9 and O12": "1 P at 1.49 to 1.53 Å and 1 Ni at 1.99 to 2.04 Å (P–O–Ni 131 to 157°)", "O11": "1 P at 1.50 Å, 1 Ni at 2.07 Å (P–O–Ni 130°) and 1 Ca at 2.91 Å", "O13": "1 P at 1.56 Å, 2 Ni at 2.08 and 2.12 Å and 1 Ca at 2.75 Å"}, "shortest_distances_of_other_pairs_Å": {"Ca–P": 3.12, "Ni–Ni": 3.16, "Ca–Ni": 3.6}, "lowest_mixture_of_other_formulas": [{"formula": "CaNi3(P2O7)2", "space_group": "P2_1/c", "share_of_atoms": 0.524, "formation_energy_eV_per_atom": -2.362, "structure_is_from": "the Materials Project"}, {"formula": "CaNiP4O12", "space_group": "C2/c", "share_of_atoms": 0.429, "formation_energy_eV_per_atom": -2.517, "structure_is_from": "the Materials Project"}, {"formula": "O2", "share_of_atoms": 0.048}], "energy_above_that_mixture_meV_per_atom": 109}, "notes_on_the_results": {"notes": ["Through its 8 O, Ca shares edges with 3 Ni and 1 P, and corners with 1 Ni and 6 P. Through its 6 O, Ni1 shares edges with 1 Ca and 1 Ni, and corners with 1 Ca and 6 P. Through its 6 O, Ni2 shares edges with 2 Ca and 1 Ni, and corners with 6 P. Through their 4 O, P1 and P2 each share corners with 2 Ca, 3 Ni and 1 P (P–O–P 134°). Through its 4 O, P3 shares corners with 1 Ca, 3 Ni and 1 P (P–O–P 139°). Through its 4 O, P4 shares an edge with 1 Ca, and corners with 1 Ca, 3 Ni and 1 P (P–O–P 139°).", "No other structure of this formula was found to lie lower.", "Occupations of the d shells' natural orbitals, out of 1 for each spin, with U = 2.4 eV on Ni: Ni1, majority 1.00 × 3, 0.99 × 2 and minority 1.00 × 2, 0.91, 0.14, 0.12; Ni2, majority 1.00 × 3, 0.99 × 2 and minority 1.00, 0.99, 0.96, 0.13, 0.12.", "The electrons with a U may settle in several states, and this is the lowest that a search found in this cell."]}, "run_times": {"relaxation_and_ground_state": ["The learned potential PET-OMat, first guess at the structure, which DFT may not use (21 atoms): 20 s on 4 vCPUs (AMD EPYC).", "r²SCAN+U single point, 27 runs: from 11 s (21 atoms, 80 k-points, light settings) to 94 s (42 atoms, 90 k-points, spin-polarised) on 16 vCPUs (AMD EPYC), summing to 16 min.", "r²SCAN+U search for the lowest filling of the orbitals, 2 runs (spin-polarised, light settings): 55 s (42 atoms, 6 k-points) and 3.1 min (21 atoms, 12 k-points) on 4 vCPUs (AMD EPYC).", "r²SCAN+U relaxation, 5 runs: from 29 s (21 atoms, 180 k-points, 2 steps) to 4.0 min (21 atoms, 150 k-points, spin-polarised, 11 steps) on 16 vCPUs (AMD EPYC), summing to 7.8 min.", "r²SCAN+U single point with band energies, 2 runs (42 atoms, 90 k-points, spin-polarised): 2.5 min (bands at 46 k-points) and 5.4 min (bands at 185 k-points) on 16 vCPUs (AMD EPYC).", "Together these used 8.8 vCPU-hours."]}}